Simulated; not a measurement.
{"formula": "C11H10Cu2I2N2S", "space_group": "P-1", "property": "self-trapping of a carrier as a small polaron", "of": {"carrier": "electron"}, "method": {"name": "r²SCAN+rVV10 supercell at one k-point, searched from several distortions in PBEsol, with the carrier's self-interaction avoided by taking its energy from an orbital of the distorted, neutral cell and its forces from a run with a twentieth of it, and corrected for the cell's size", "program": "VASP 6.6.1, with our DFT code for the permittivities, and pydefect 0.10.1 for the correction", "known_error": "In 34 cases in oxides and halides, of which only three were free holes, it agreed with measurement on whether a carrier traps itself."}, "notes": ["The supercell has 112 atoms, and its images lie 9.2 Å apart. In that cell, at one mean-value k-point, away from Γ, VASP relaxed two starting distortions with PBEsol, and then with r²SCAN+rVV10 the lowest that stayed localised. In r²SCAN+rVV10, at that k-point, the undistorted cell's lowest empty orbital is 55% on C, 29% on N and 11% on Cu, counting only what lies within spheres about the atoms, which would miss much of it if it is s-like. The electron's level is the energy of the lowest empty orbital of the distorted, neutral cell.", "A starting distortion around a single atom was calculated for C, and for no other element.", "The values leave out spin–orbit coupling.", "The remaining notes are on the crystal's structure and ground state.", "r²SCAN binds monovalent Cu in halides too weakly against divalent Cu and the metal, by 0.3 to 0.5 eV for each Cu atom in our tests against measurement. So it makes the real CuCl, CuBr and CuI unstable, and halides with less Cu too stable.", "r²SCAN+rVV10 puts Cu's and Ag's filled d levels too high, so such a compound's gap is typically 0.6 to 1.1 eV too narrow, and can close."], "structure": {"cell": {"a": 7.62, "b": 8.358, "c": 11.757, "alpha": 93.45, "beta": 91.34, "gamma": 109.84}, "sites": [["N", "2i", 0.1274, 0.4238, 0.3769], ["N", "2i", 0.2003, 0.22, 0.1219], ["H", "2i", 0.0173, 0.297, 0.0259], ["H", "2i", 0.0209, 0.1927, 0.4487], ["H", "2i", 0.0929, 0.888, 0.2863], ["H", "2i", 0.1167, 0.3822, 0.7706], ["H", "2i", 0.2057, 0.6509, 0.2997], ["H", "2i", 0.2273, 0.1561, 0.7989], ["H", "2i", 0.2631, 0.9471, 0.9321], ["H", "2i", 0.3068, 0.856, 0.6078], ["H", "2i", 0.4131, 0.0735, 0.3179], ["H", "2i", 0.4937, 0.0875, 0.1757], ["Cu", "2i", 0.3916, 0.4476, 0.4122], ["Cu", "2i", 0.4302, 0.4095, 0.0804], ["C", "2i", 0.0155, 0.715, 0.5991], ["C", "2i", 0.0283, 0.2005, 0.0805], ["C", "2i", 0.0704, 0.9719, 0.2251], ["C", "2i", 0.0872, 0.541, 0.3181], ["C", "2i", 0.092, 0.4769, 0.7199], ["C", "2i", 0.1064, 0.0512, 0.8212], ["C", "2i", 0.1275, 0.9344, 0.8945], ["C", "2i", 0.1994, 0.7423, 0.6319], ["C", "2i", 0.2212, 0.1073, 0.1936], ["C", "2i", 0.239, 0.6212, 0.6943], ["C", "2i", 0.4156, 0.1348, 0.2383], ["S", "2i", 0.4671, 0.6352, 0.7374], ["I", "2i", 0.3738, 0.6939, 0.0658], ["I", "2i", 0.3974, 0.2275, 0.563]], "relaxed_in": "r²SCAN+rVV10", "starting_structure": "a measured one from the Crystallography Open Database"}, "values": {"trapping_energy_eV": 0.0}, "ground_state": {"method": "r²SCAN+rVV10", "program": "our DFT code", "energy_above_hull_meV_per_atom": 224, "magnetic_order": "none"}, "notes_on_the_results": {"notes": ["A localised electron is only metastable, and costs 0.01 eV more than a free one at the conduction-band bottom. So the trapping energy is given as 0, though that cost is within this method's error. Its level lies 0.16 eV below that edge, and the distortion costs 0.17 eV.", "22% of its orbital is on one N, with 29% in all on two C nearby. The N's 2 bonds to C, of 1.35 Å, lengthen by 0.02 Å, and its bond to Cu, of 1.98 Å, shortens by 0.04 Å. Farther out, three H at 2.07 to 3.37 Å move most, by 0.20 Å.", "These energies already include pydefect's correction for the cell's small size, mostly for the ions' polarisation beyond it. It lowers the electron's energy by 0.05 eV and deepens its level by 0.09 eV, but those parts depend on the supercell, and only the totals belong to the crystal. The correction uses a high-frequency permittivity of 3.2 to 4.6 by axis, and a static permittivity of 3.7 to 5.1 by axis."]}, "run_times": {"this_property": ["Our DFT code, r²SCAN single point, 2 runs (56 atoms): 11 s (18 k-points) and 24 s (60 k-points) on 16 vCPUs (AMD EPYC).", "Our DFT code, r²SCAN single point with band energies, 2 runs (56 atoms, 18 k-points): 30 s (bands at 64 k-points) and 30 s (bands at 59 k-points) on 16 vCPUs (AMD EPYC).", "Our DFT code, r²SCAN DFPT Γ-point phonons, permittivity and Born charges with their ground state (56 atoms, 24 k-points, further k-points of its own for the field's response): 13 min on 16 vCPUs (Intel Xeon).", "pydefect, finite-size charge corrections, 3 runs: 5 to 14 s each on 4 vCPUs (Intel Xeon), summing to 27 s."]}}